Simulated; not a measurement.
{"property": "core-level binding energies and their shifts (XPS)", "surface": "α-cristobalite SiO₂(101) with 4.9 single silanols per nm²", "species": "Ga(NMe2)3 (tris(dimethylamido)gallium), adsorbed whole. Its Ga is bonded to 1 O of the surface. It accepts 2 hydrogen bonds.", "structure_from": "r²SCAN+rVV10 in our DFT code relaxed it, after a search with a learned potential. It's the lowest structure found in which the adsorbate stays whole, but the search also met a lower product of a reaction. In that functional it lies at -1.41 eV from the clean slab and the free adsorbate.", "series": ["Core levels after adsorption of compounds of Ga on α-cristobalite SiO₂(101) with 4.9 single silanols per nm², changing the ligands", "Core levels after adsorption of the compounds M(NMe2)3 on α-cristobalite SiO₂(101) with 4.9 single silanols per nm², changing the central atom M", "Core levels after adsorption of Ga(NMe2)3 on hydroxylated crystalline oxides, changing the oxide", "Core levels after adsorption of Ga(NMe2)3 on the metals, nitrides and oxides that meet in selective deposition, changing the surface"], "slab": "The slab was cut from the bulk crystal, with two sheets of tetrahedra. Its lowest layers are held at the bulk's places, and their cut bonds are capped with H. Its top was annealed with the learned potential PET-MAD-S 1.6, and r²SCAN+rVV10 then chose among several forms. Here its cell has 64 O, 32 Si, 34 H, Ga, 6 C and 3 N in all, on 1.63 nm², which makes 0.61 of the added species per nm².", "definition": "A binding energy is the energy that takes one electron out of that atom's core shell, with the other electrons relaxed and the nuclei held, as in the main line of an X-ray photoelectron spectrum (XPS). It counts from the clean face's vacuum level, with the substrate's own lines held where they are on the clean face, as spectra are aligned in practice. A measured spectrum counts from the sample's Fermi level, and so lies several eV lower, so it's the distances between the lines here, the substrate's included, that compare with one. A shift is this line less the other, so that a positive one is a higher binding energy. Its initial-state part is the change in the depth of the shell's Kohn–Sham level without a hole, and its final-state part is the rest, which is negative where the hole is better screened. Satellites, multiplets and vibrations are left out.", "method": "Plane-wave PAW DFT in VASP 6.6.1, in r²SCAN, HSE06 and PBEsol, all on that one structure, with a cutoff of 450 eV, real-space projectors, Gaussian smearing of 0.05 eV, the Γ point, and the Coulomb kernel cut off across the vacuum. The PAW files are O, Si_GW, H, Ga_d, C and N_GW. Each energy is the difference of two self-consistent total energies, with and without the hole (ΔSCF). The hole is spherical and has no spin, and the rest of the core is frozen. The runs have no spin. The electron leaves the slab. Our own classical correction turns the thin slab, with a hole in every cell, into a thick solid with one hole. It treats the hole as a charge in a layered dielectric (after Komsa and Pasquarello, Phys. Rev. Lett. 110, 095505, 2013), whose permittivity is the slab's own answer to a field in r²SCAN. With a hole the bands' fillings are held, with few or no empty bands, so VASP's warnings of too few bands and of their order are expected. The energy is minimised until a step gains under 3 meV, or for at most 16 steps (twice, if those still gain over 30), in PBEsol from the ground state's orbitals, and then in each other functional from the last one's. That aims at the state which grows out of the ground state, though where the hole pulls an empty level down, electrons can drift into it. Charges are Bader's, from critic2, and count the hole's own. They're only a rough guide to a shift, since a hole makes its atom's basin swell, and the border between two atoms of one element moves easily. So a species' gain of Bader electrons overstates what the hole draws from the slab, most of all where its atom is bonded to the surface. A bond here is a distance within about 0.4 Å of the sum of two covalent radii.", "scale": "The calculation gives only differences, so each functional is made to match one measured line of each element, which no shift depends on: Ga 2p3/2 at 1116.4 eV from the Fermi level in gallium (as given by the X-Ray Data Booklet), with HSE06 made to match r²SCAN on GaMe3 gas instead; N 1s at 405.52 eV in NH3 gas (as given by Jana and Herbert, 2023); C 1s at 290.84 eV in CH4 gas (as given by Wang and Chong, 2025); O 1s at 539.9 eV in H2O gas (as given by Ozaki et al., 2016); Si 2p3/2 at 107.1 eV in SiH4 gas (our estimate from the 107.3 eV that Ozaki et al., 2016 give for Si 2p, which we take for the doublet's centre). ", "known_errors": "Our lab check was on OH, water and small molecules on oxides, half of them on TiO₂. r²SCAN missed 14 measured shifts between two lines of one element in one sample by 0.30 eV on average, or 11% of their mean size (HSE06 by 0.31 eV and PBEsol by 0.29 eV), and by 1.1 at most, and had the right sign in 14 of the 14 of 0.2 eV or more. It missed 4 distances between lines of unlike elements by 0.34 eV on average, or 0.16% (HSE06 by 0.26 eV and PBEsol by 0.53 eV), and by 0.5 at most. That met our own marks. It had no case like this one, with such a species on this sort of substrate, so these values' errors may be larger. The scale of Ga is set in a metallic crystal, and carries over to other materials less well. On such scales r²SCAN's binding energies of gases were off from measurements by -0.1 to +0.1 eV for Sn, -1.2 to -0.3 eV for Ti, -1.1 to -0.3 eV for Cr, +0.3 to +0.4 eV for Fe and +0.2 to +0.9 eV for Co (at most 0.3%), and no other element was tested. A distance between such a line and another element's has that error too, and shifts between like compounds should be surer. On the molecules by which we chose the PAW files, r²SCAN's shifts differed on average from those of all-electron PySCF, whose whole core relaxes, by 0.04 eV for Ga (2%; 4 molecules; 0.29 eV in the final-state part alone), 0.04 eV for N (1%; 8 molecules; 0.02 eV in the final-state part alone), 0.05 eV for C (1%; 10 molecules; 0.03 eV in the final-state part alone), 0.03 eV for O (2%; 8 molecules; 0.05 eV in the final-state part alone) and 0.18 eV for Si (7%; 6 molecules; 0.11 eV in the final-state part alone). In tests on a few insulators and semiconductors, a line moved by 0.03 eV on average and 0.16 at most with the holes twice as far apart, at the same coverage (21 holes, in PBEsol); by 0.03 eV on average and 0.10 at most with a thicker slab (9 holes, in PBEsol); by 0.01 eV on average and 0.08 at most with a finer k-mesh (15 holes, in PBEsol); by 0.03 eV on average and 0.13 at most with a cutoff of 600 eV and exact projectors (9 holes, in r²SCAN). Between our thin slabs of one compound, the distance of the substrate's own lines from each other varies by up to about 0.4 eV (0.7 in SrTiO₃). No shift of a surface species from a free molecule was checked against measurements, and such a one also has the error of the face's vacuum level. The lines are for this coverage, and include the field of the species in the other cells. In three PBEsol tests outside metals, a quarter of the coverage moved a line by 0.14 to 0.37 eV, or 14 to 27% of the species' change to the vacuum level. A line also depends on its structure: bonds 0.02 Å shorter moved one molecule's Hf 4f by 0.22 eV.", "substrate": {"about": "Its own lines are of a hole on one atom near the clean slab's middle, which is only 4 Å under its outermost atoms, moved by their initial-state shifts to the mean of that element's atoms there.", "binding_energy_eV": {"Si 2p3/2": {"r²SCAN": 108.64, "HSE06": 108.69, "PBEsol": 108.4}, "O 1s": {"r²SCAN": 537.97, "HSE06": 537.95, "PBEsol": 537.94}}, "electronic_permittivity_in_the_slab's_middle_in_r²SCAN": 2.2, "change_of_the_vacuum_level_from_the_clean_face's_in_r²SCAN_eV": -0.69}, "lines": [{"line": "Ga 2p3/2", "atom": "Ga1", "which_is": "Ga in Ga(NMe2)3, bonded to 3 N, and to O of the surface", "atoms_like_it_with_itself": 1, "bond_lengths_ang": {"N": [1.88, 1.88, 1.9], "surface O": [2.08]}, "height_over_the_clean_face's_outermost_heavy_atom_ang": 1.8, "binding_energy_eV": {"r²SCAN": 1123.19, "HSE06": 1123.26, "PBEsol": 1123.03}, "shifts": [{"from": "free Ga(NMe2)3's Ga bonded to 3 N", "eV": {"r²SCAN": 0.57, "HSE06": 0.56, "PBEsol": 0.55}, "initial-state_part_in_r²SCAN_eV": 1.03, "final-state_part_in_r²SCAN_eV": -0.46}], "in_r²SCAN": {"bader_charge_without_and_with_the_hole_e": [1.68, 1.99], "species'_gain_of_bader_electrons_with_the_hole": 0.14, "correction_for_the_hole's_images_already_included_eV": 2.26}}, {"line": "N 1s", "atom": "N2", "which_is": "N in Ga(NMe2)3, bonded to 2 C and Ga", "atoms_like_it_with_itself": 1, "bond_lengths_ang": {"C": [1.45, 1.46], "Ga": [1.88]}, "height_over_the_clean_face's_outermost_heavy_atom_ang": 2.7, "binding_energy_eV": {"r²SCAN": 403.65, "HSE06": 403.7, "PBEsol": 403.84}, "shifts": [{"from": "free Ga(NMe2)3's N bonded to 2 C and Ga", "eV": {"r²SCAN": 0.12, "HSE06": 0.13, "PBEsol": 0.12}, "initial-state_part_in_r²SCAN_eV": 0.68, "final-state_part_in_r²SCAN_eV": -0.56}], "in_r²SCAN": {"bader_charge_without_and_with_the_hole_e": [-1.28, -1.18], "species'_gain_of_bader_electrons_with_the_hole": 0.11, "correction_for_the_hole's_images_already_included_eV": 2.32}}, {"line": "N 1s", "atom": "N3", "which_is": "N in Ga(NMe2)3, bonded to 2 C and Ga", "atoms_like_it_with_itself": 2, "bond_lengths_ang": {"C": [1.46, 1.46], "Ga": [1.88]}, "hydrogen_bonds": ["accepted from O, 1.53 Å from the H"], "height_over_the_clean_face's_outermost_heavy_atom_ang": 1.8, "binding_energy_eV": {"r²SCAN": 404.04, "HSE06": 404.1, "PBEsol": 404.22}, "shifts": [{"from": "free Ga(NMe2)3's N bonded to 2 C and Ga", "eV": {"r²SCAN": 0.51, "HSE06": 0.53, "PBEsol": 0.51}, "initial-state_part_in_r²SCAN_eV": 1.05, "final-state_part_in_r²SCAN_eV": -0.54}], "in_r²SCAN": {"bader_charge_without_and_with_the_hole_e": [-1.27, -1.19], "species'_gain_of_bader_electrons_with_the_hole": 0.13, "correction_for_the_hole's_images_already_included_eV": 2.26}}, {"line": "C 1s", "atom": "C4", "which_is": "C in Ga(NMe2)3, bonded to 3 H and N", "atoms_like_it_with_itself": 6, "bond_lengths_ang": {"H": [1.09, 1.1, 1.1], "N": [1.45]}, "height_over_the_clean_face's_outermost_heavy_atom_ang": 3.9, "binding_energy_eV": {"r²SCAN": 291.25, "HSE06": 291.28, "PBEsol": 291.24}, "shifts": [{"from": "free Ga(NMe2)3's C bonded to 3 H and N", "eV": {"r²SCAN": 0.21, "HSE06": 0.22, "PBEsol": 0.21}, "initial-state_part_in_r²SCAN_eV": 0.7, "final-state_part_in_r²SCAN_eV": -0.49}], "in_r²SCAN": {"bader_charge_without_and_with_the_hole_e": [0.45, -0.74], "species'_gain_of_bader_electrons_with_the_hole": 0.09, "range_of_the_like_atoms'_initial-state_shifts_from_this_one_eV": [-0.08, 0.19], "correction_for_the_hole's_images_already_included_eV": 2.41}}, {"line": "O 1s", "atom": "O5", "which_is": "surface O bonded to H and Si, and to Ga of the species", "atoms_like_it_with_itself": 1, "bond_lengths_ang": {"H": [0.98], "Si": [1.66], "species Ga": [2.08]}, "height_over_the_clean_face's_outermost_heavy_atom_ang": 0.1, "binding_energy_eV": {"r²SCAN": 539.25, "HSE06": 539.25, "PBEsol": 539.14}, "shifts": [{"from": "the substrate's own line", "eV": {"r²SCAN": 1.28, "HSE06": 1.3, "PBEsol": 1.2}, "initial-state_part_in_r²SCAN_eV": 1.34, "final-state_part_in_r²SCAN_eV": -0.06}], "in_r²SCAN": {"bader_charge_without_and_with_the_hole_e": [-1.44, -0.88], "correction_for_the_hole's_images_already_included_eV": 2.15}}], "agreement_of_the_functionals": {"shifts_whose_sign_they_agree_on": 5, "shifts_whose_sign_they_disagree_on": 0, "their_mean_span": "0.04 eV, or 7% of the shifts' mean size"}, "clean_face's_top_atoms'_binding_energies_in_r²SCAN_eV": ["O bonded to H and Si, 0.3 Å deep: 538.52", "O bonded to 2 Si, 1.3 Å deep: 538.13", "O bonded to 2 Si, 1.9 Å deep: 538.04", "O bonded to 2 Si, 2.9 Å deep: 537.98"], "structure": {"about": "In Å, with z along the outward normal. The atoms with lines are numbered, and the rest of the species and the slab's nearest atoms follow.", "cell_ang": [[12.857, 0.0, 0.0], [-2.052, 12.692, 0.0], [0.0, 0.0, 23.0]], "atoms": ["Ga1 0.00 0.00 0.00", "N2 1.61 -0.48 0.84", "N3 -1.37 -1.29 -0.02", "C4 1.57 -1.24 2.07", "O5 1.01 -0.50 -1.75", "C -2.57 -1.06 0.78", "C -0.98 -2.70 -0.01", "H -2.39 -1.20 1.86", "H -2.94 -0.05 0.62", "H -3.36 -1.75 0.47", "H -0.07 -2.86 -0.58", "H -1.77 -3.30 -0.48", "H -0.84 -3.09 1.01", "C 0.40 2.74 -0.68", "N -0.60 1.79 -0.19", "C -1.13 2.29 1.09", "H 1.23 2.89 0.02", "H -0.08 3.72 -0.84", "H 0.80 2.43 -1.64", "H -1.63 3.25 0.93", "H -1.86 1.60 1.52", "H -0.33 2.46 1.84", "C 2.70 0.48 0.85", "H 2.77 1.01 -0.10", "H 3.66 -0.04 1.01", "H 2.61 1.23 1.65", "H 0.73 -1.94 2.07", "H 1.47 -0.60 2.97", "H 2.49 -1.83 2.20", "H 1.73 -0.93 -1.24", "H -2.02 -1.08 -1.39", "Si 1.28 0.09 -3.27", "H -1.91 2.13 -1.20", "O 1.43 -4.19 -2.10", "O -0.07 0.88 -3.61", "O -2.61 -0.89 -2.23", "O 2.56 1.07 -3.17", "O -1.19 4.20 -3.17", "O 1.51 -1.11 -4.32", "O -2.69 2.54 -1.72", "O 1.34 4.35 -3.86", "H 2.35 -4.14 -1.81", "O -1.71 -2.98 -3.68", "Si -2.45 3.18 -3.17", "Si -0.13 4.96 -4.13", "O -2.87 -5.34 -3.15"]}, "run_times": ["the ground state of a slab in VASP, in PBEsol and then r²SCAN and then HSE06, with its answer to a field (140 atoms): 1,270 s on 16 vCPUs (AMD EPYC).", "a core hole of a slab in VASP, in PBEsol and then r²SCAN and then HSE06, 5 runs (140 atoms): 671 to 1,361 s each on 16 vCPUs (AMD EPYC, Intel Xeon)."]}